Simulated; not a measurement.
{"formula": "C18H36Cl4N8O6Pt", "space_group": "P-1", "property": "orbital make-up of the electronic states", "method": {"name": "r²SCAN+rVV10, with Löwdin's projections of the states", "program": "our DFT code", "known_error": "In our tests on 61 crystals, our DFT code and VASP agreed within 0.05 eV on a centre and 1 point on a share nine times in ten, but another choice of orbitals often changes a share by 10 to 60% of itself, and typically moves a centre by 0.1 eV, or by 0.3 for an early metal's d and 0.7 for a metal's p."}, "notes": ["Our DFT code projects the states on free atoms' orbitals, made orthogonal by Löwdin's method, and our own script averages over energy, so counts and shares are approximate.", "A shell's centre is the mean energy of the middle 80% of its filled states, over all its element's atoms, and its marks are the means around their 10% and 90% points. Its count includes its share of the bonds, so a formally empty shell has one too.", "What a shell has below the lowest energy that is counted, as in the 2s bands of N, O and F, is left out, so its count can be short.", "Energies are from the valence-band top, and states are counted down to −12 eV. A shell may have gaps between its marks, so its centre is a mean and needn't be a level. Weight in a distant band can pull a mark far out, and the centre too.", "The shares of the highest filled and the lowest empty state are means over any states that are degenerate with them. Those within 0.3 eV can differ, since a flatter band nearby can outweigh that state.", "The rest of the states lies in shells that aren't named, such as most elements' outer s, or in no orbital, as between the atoms. Most metals' empty p shells aren't projected on, so their neighbours' counts and shares take in part of that weight.", "These states are calculated without spin–orbit coupling, which would split Pt 5d.", "The remaining notes are on the crystal's structure and ground state.", "In a crystal of molecules, the gap in r²SCAN+rVV10 was typically 35 to 45% narrower than by G₀W₀ in our tests."], "caution": "The crystal's structure or ground state is in some doubt; see the notes after the results.", "structure": {"cell": {"a": 6.885, "b": 8, "c": 13.722, "alpha": 104.74, "beta": 98.55, "gamma": 95.78}, "sites": [["N", "2i", 0.1913, 0.4978, 0.7563], ["N", "2i", 0.2077, 0.9755, 0.1139], ["N", "2i", 0.323, 0.7871, 0.4631], ["N", "2i", 0.4233, 0.0234, 0.2904], ["H", "2i", -0.0305, 0.541, 0.393], ["H", "2i", -0.0475, 0.6151, 0.7051], ["H", "2i", 0.191, 0.3442, 0.8553], ["H", "2i", 0.1624, 1.0002, 0.5569], ["H", "2i", 0.1837, 0.0355, 0.6922], ["H", "2i", 0.1778, 0.6673, 0.6642], ["H", "2i", 0.2262, 0.183, 0.4264], ["H", "2i", 0.2132, 0.0673, 0.1814], ["H", "2i", 0.2749, 0.7174, 0.9666], ["H", "2i", 0.2943, 0.5953, 0.0578], ["H", "2i", 0.3164, 0.1864, 0.6443], ["H", "2i", 0.241, 0.6671, 0.3238], ["H", "2i", 0.363, 0.3543, 0.3959], ["H", "2i", 0.3568, 0.3669, 0.5259], ["H", "2i", 0.4315, 0.6986, 0.821], ["H", "2i", 0.4635, 0.4943, 0.8446], ["H", "2i", 0.5125, 0.7142, 0.0382], ["H", "2i", 0.478, 0.5222, 0.7222], ["Pt", "1a", 0, 0, 0], ["C", "2i", 0.0972, 0.3838, 0.7955], ["C", "2i", 0.0813, 0.563, 0.6783], ["C", "2i", 0.2623, 0.0478, 0.6303], ["C", "2i", 0.3287, 0.8658, 0.1214], ["C", "2i", 0.361, 0.2786, 0.4518], ["C", "2i", 0.3545, 0.7137, 0.0401], ["C", "2i", 0.4031, 0.5573, 0.7877], ["C", "2i", 0.4349, 0.9494, 0.632], ["C", "2i", 0.4605, 0.8129, 0.5427], ["O", "2i", 0.0813, 0.6768, 0.2311], ["O", "2i", 0.3535, 0.6657, 0.3794], ["O", "2i", 0.4523, 0.8823, 0.2097], ["Cl", "2i", 0.1219, 0.2974, 0.0578], ["Cl", "2i", 0.2091, 0.9672, 0.8802]], "relaxed_in": "r²SCAN+rVV10", "starting_structure": "a measured one from the Crystallography Open Database"}, "values": {"filled_shells": {"N 2p": {"electrons_per_atom": 3.3, "centre_eV": -4.18, "lower_mark_eV": -8.6, "upper_mark_eV": -0.4}, "H 1s": {"electrons_per_atom": 0.6, "centre_eV": -4.95, "lower_mark_eV": -8.5, "upper_mark_eV": -2.6}, "Pt 5d": {"electrons_per_atom": 7.9, "centre_eV": -3.61, "lower_mark_eV": -6.0, "upper_mark_eV": -0.5}, "C 2p": {"electrons_per_atom": 2.7, "centre_eV": -4.9, "lower_mark_eV": -7.7, "upper_mark_eV": -2.5}, "O 2p": {"electrons_per_atom": 4.4, "centre_eV": -4.03, "lower_mark_eV": -8.3, "upper_mark_eV": -0.4}, "Cl 3p": {"electrons_per_atom": 5.4, "centre_eV": -1.72, "lower_mark_eV": -4.6, "upper_mark_eV": -0.6}}, "shares_within_0.3_eV_of_the_valence_band_top_percent": {"N 2p": 38, "O 2p": 35, "C 2p": 15, "H 1s": 6, "Cl 3p": 3, "Pt 5d": 2, "the rest": 2}, "shares_within_0.3_eV_of_the_conduction_band_bottom_percent": {"Cl 3p": 55, "Pt 5d": 37, "C 2p": 1, "H 1s": 1, "the rest": 5}, "shares_of_the_highest_filled_state_percent": {"O 2p": 41, "N 2p": 32, "C 2p": 20, "H 1s": 2, "Cl 3p": 1, "Pt 5d": 1, "the rest": 1}, "shares_of_the_lowest_empty_state_percent": {"Cl 3p": 54, "Pt 5d": 37, "C 2p": 1, "H 1s": 1, "the rest": 5}}, "ground_state": {"method": "r²SCAN+rVV10", "program": "our DFT code", "energy_above_hull_meV_per_atom": 299, "magnetic_order": "none"}, "notes_on_the_results": {"notes": ["The remaining notes are on the crystal's structure and ground state.", "The crystal's relaxation moved far from the starting structure.", "Its volume ends 8% smaller than in the measured structure from which it began. The calculation leaves out thermal and zero-point expansion."]}, "run_times": {"this_property": ["Our DFT code, r²SCAN+rVV10 single point with density of states (73 atoms, 48 k-points, 360-point k-mesh for the density of states): 7.6 min on 16 vCPUs (Intel Xeon)."]}}